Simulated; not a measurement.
{"formula": "Li2Fe(AsO4)(CO3)", "space_group": "P2_1/m", "property": "magnetic ground state among collinear orders", "method": {"name": "r²SCAN+U (U = 2.5 eV on Fe)", "program": "dft", "known_error": "On oxides and halides with a U in our tests, it told rightly whether a magnet has a net moment or is an antiferromagnet in 158 of 184, missed measured ordered moments by 0.3 μB on average, and gave an order to 10 of 11 that really have none. Its competing phases and elements may have used any of our builds. Put on one zero, their energies agreed within 0.13 meV per atom in nine of ten, but about one magnetic run in fifty ended in another state."}, "notes": ["The moments are spins alone, and a site's is that within a sphere whose radius is about 0.4 of its atom's shortest bond.", "A label such as O1 counts that element's sites, in the structure's order.", "In our tests on oxides, the gap in r²SCAN with a U missed measured ones by 0.5 eV on average, and was about as often too wide as too narrow."], "caution": "Some of these results are doubtful; see the notes after them.", "structure": {"cell": {"a": 5.061, "b": 6.53, "c": 8.529, "beta": 93.19}, "sites": [["Li", "4f", 0.2074, 0.0138, 0.2946], ["Fe", "2e", 0.7853, 0.25, 0.1561], ["C", "2e", 0.7398, 0.25, 0.4476], ["As", "2e", 0.2773, 0.25, 0.9196], ["O", "2e", 0.1695, 0.25, 0.104], ["O", "2e", 0.5421, 0.25, 0.3421], ["O", "2e", 0.6125, 0.25, 0.9454], ["O", "2e", 0.707, 0.25, 0.5924], ["O", "2e", 0.9722, 0.25, 0.3898], ["O", "4f", 0.1691, 0.0469, 0.8157]], "relaxed_in": "r²SCAN+U (U = 2.5 eV on Fe)", "starting_structure": "a calculated one from the Materials Project"}, "values": {"magnetic_order": "antiferromagnetic", "kind_of_order_is_decided_in_this_method": true, "net_moment_μB_per_formula_unit": 0.0, "site_moments_μB": {"Fe": [3.96, -3.96], "O1": [0.08, -0.08], "O2": [0.08, -0.08], "O3": [0.1, -0.1], "O5": [0.07, -0.07], "O6": [0.07, -0.07]}, "list_of_orders": [{"order": "the ground state's order (spins opposed in half of the Fe–Fe pairs at 4.81 Å, half at 5.02 Å, none at 5.06 Å and half at 6.95 Å)", "energy_meV_per_magnetic_atom": -11.6}, {"order": "spins opposed in half of the Fe–Fe pairs at 4.81 Å, half at 5.02 Å, all at 5.06 Å and half at 6.95 Å", "energy_meV_per_magnetic_atom": -10.0}, {"order": "spins opposed in all of the Fe–Fe pairs at 4.81 Å, all at 5.02 Å, none at 5.06 Å and all at 6.95 Å", "energy_meV_per_magnetic_atom": -2.2}, {"order": "spins opposed in all of the Fe–Fe pairs at 4.81 Å, all at 5.02 Å, none at 5.06 Å and none at 6.95 Å", "energy_meV_per_magnetic_atom": -2.1}, {"order": "parallel spins", "energy_meV_per_magnetic_atom": 0}]}, "ground_state": {"method": "r²SCAN+U", "program": "dft", "energy_above_hull_meV_per_atom": 41}, "notes_on_the_results": {"notes": ["By their coarse meshes of k-points, the list's energies can be several meV off.", "Spins are opposed in half of the Fe–Fe pairs at 4.81 Å and in half at 5.02 Å. The spins form (011) layers 1.0 to 4.2 Å apart, two up and two down.", "This is the lowest state found from 11 collinear starts. The list's distances and energies, per Fe, are from rougher runs with fewer k-points, on the structure relaxed from parallel spins. With the full k-points, and relaxed only where that promised a gain, this state lies 11.6 meV per Fe below parallel spins. Relaxing this order promised next to no gain, so its structure is the one to which the parallel start relaxed. The list leaves out further states, from −0.7 up."]}}